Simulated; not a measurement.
{"formula": "ZrRh4Zn2In", "space_group": "P4/mmm", "property": "relaxed structure and formation energy", "method": {"name": "r²SCAN", "program": "dft", "known_error": "On alloys and other crystals with few anions or none in our tests, it missed measured formation enthalpies by 0.05 eV per atom and volumes by 1.5% on average. Its competing phases and elements may have used one too. Put on one zero, their energies agreed within 0.13 meV per atom in nine of ten, but about one magnetic run in fifty ended in another state."}, "notes": ["A learned potential took the relaxation's first steps, and DFT finished it. No distortion of lower symmetry was looked for, except any that an order of spins or orbitals brings, so the crystal may be unstable against one.", "The hull is built from a list of measured and predicted phases of these elements, in the same method. Most of those were relaxed by a learned potential and then loosely by DFT, which in a few left the potential's cell as it was.", "In our tests the cohesive energies of 22 transition metals missed by 0.4 eV per atom on average, and a compound carries its elements' errors in proportion.", "The states at the Fermi level are averaged over about 0.1 eV.", "A label such as Zn1 counts that element's sites, in the structure's order.", "Our list of phases has no other structure of this formula, so none was compared."], "structure": {"cell": {"a": 4.38, "c": 6.291}, "sites": [["Zr", "1a", 0, 0, 0], ["Rh", "4i", 0, 0.5, 0.2516], ["Zn", "1b", 0, 0, 0.5], ["Zn", "1c", 0.5, 0.5, 0], ["In", "1d", 0.5, 0.5, 0.5]], "relaxed_in": "r²SCAN", "before_relaxation": {"source": "a calculated one from the Open Quantum Materials Database", "space_group": "P4/mmm", "cell": {"a": 4.431, "c": 6.337}, "sites": [["Zr", "1a", 0, 0, 0], ["Rh", "4i", 0, 0.5, 0.2517], ["Zn", "1b", 0, 0, 0.5], ["Zn", "1c", 0.5, 0.5, 0], ["In", "1d", 0.5, 0.5, 0.5]]}}, "values": {"formation_energy_eV_per_atom": -0.701, "energy_above_hull_meV_per_atom": 0, "cohesive_energy_eV_per_atom": 4.8, "band_gap_eV": 0.0, "states_at_fermi_level_per_eV_per_atom": 0.2, "unenhanced_sommerfeld_coefficient_mJ_per_K2_per_mol_of_atoms": 0.48, "density_g_per_cm3": 10.3, "volume_Å3_per_atom": 15.09, "magnetic_order": "none", "dimensions_of_bonding": 3, "is_polar": false, "nearest_neighbours_Å": {"Rh–In": 2.69, "Rh–Zn": 2.69, "Zr–Rh": 2.7}, "neighbours": {"Zr": "8 Rh at 2.70 Å and 6 Zn (4 at 3.10 and 2 at 3.15 Å)", "Rh": "4 Zn (2 at 2.69 and 2 at 2.70 Å), 2 In at 2.69 Å, 2 Zr at 2.70 Å and 6 Rh (4 at 3.10, 1 at 3.13 and 1 at 3.17 Å)", "Zn1": "8 Rh at 2.69 Å, 4 In at 3.10 Å and 2 Zr at 3.15 Å", "Zn2": "8 Rh at 2.70 Å, 4 Zr at 3.10 Å and 2 In at 3.15 Å", "In": "8 Rh at 2.69 Å and 6 Zn (4 at 3.10 and 2 at 3.15 Å)"}, "lowest_mixture_of_other_formulas": [{"formula": "Rh3ZnIn2", "space_group": "P4/mmm", "share_of_atoms": 0.375, "formation_energy_eV_per_atom": -0.516, "structure_is_from": "Alexandria"}, {"formula": "ZrRh2Zn", "space_group": "Fm-3m", "share_of_atoms": 0.375, "formation_energy_eV_per_atom": -0.848, "structure_is_from": "the Materials Project"}, {"formula": "ZrRh4Zn3", "space_group": "P4/mmm", "share_of_atoms": 0.25, "formation_energy_eV_per_atom": -0.68, "structure_is_from": "OQMD"}], "energy_above_that_mixture_meV_per_atom": -20}, "notes_on_the_results": {"notes": ["The formation energy is relative to ω-Zr (lower in r²SCAN than its usual form), fcc Rh, hcp Zn and tetragonal In.", "The relaxed crystal is itself among the listed phases, one from OQMD.", "No lower state came from starting with parallel spins."]}, "run_times": {"relaxation_and_ground_state": ["The learned potential PET-MAD, first guess at the structure, which DFT may not use (8 atoms): 16 s on 4 vCPUs (AMD EPYC).", "r²SCAN single point, 5 runs (8 atoms): from 6 s (256 k-points, light settings) to 14 s (256 k-points, spin-polarised, light settings) on 4 vCPUs (AMD EPYC), summing to 57 s.", "r²SCAN relaxation (8 atoms, 294 k-points, 5 steps): 17 s on 4 vCPUs (AMD EPYC).", "r²SCAN single point with band energies (8 atoms, 392 k-points, bands at 186 k-points): 20 s on 4 vCPUs (AMD EPYC).", "Together these used 7.3 vCPU-minutes."]}}